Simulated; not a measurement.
{"formula": "Cu2O(AsO4)", "space_group": "Pnnm", "property": "magnetic ground state among collinear orders", "method": {"name": "r²SCAN", "program": "dft", "known_error": "On oxides and halides that come out as metals without a U in our tests, it told rightly whether a magnet has a net moment or is an antiferromagnet in 25 of 44, and gave moments to 32 of 38 that have no magnetic order. Its competing phases and elements may have used any of our builds. Put on one zero, their energies agreed within 0.13 meV per atom in nine of ten, but about one magnetic run in fifty ended in another state."}, "notes": ["The moments are spins alone, and a site's is that within a sphere whose radius is about 0.4 of its atom's shortest bond.", "A label such as Cu1 counts that element's sites, in the structure's order.", "Without a U, r²SCAN can turn an insulating oxide or halide with moments into a metal.", "r²SCAN can give a metal moments that are too large, or that the real one lacks, and can choose the wrong order."], "caution": "Some of these results are doubtful; see the notes after them.", "values": {"magnetic_order": "antiferromagnetic", "kind_of_order_is_decided_in_this_method": true, "net_moment_μB_per_formula_unit": 0.0, "site_moments_μB": {"Cu1": [0.36, -0.36], "Cu2": [0.7, -0.7], "O3": [0.1, -0.1], "O4": [0.08, -0.08]}, "list_of_orders": [{"order": "the ground state's order (spins opposed in none of the Cu1–Cu1 pairs at 2.91 Å, none of the Cu2–Cu2 pairs at 3.10 Å, all of the Cu1–Cu2 pairs at 3.33 Å and none at 3.91 Å)", "energy_meV_per_magnetic_atom": -8.3}, {"order": "spins opposed in none of the Cu1–Cu1 pairs at 2.91 Å, half of the Cu2–Cu2 pairs at 3.10 Å, 3/4 of the Cu1–Cu2 pairs at 3.33 Å and 1/4 at 3.91 Å", "energy_meV_per_magnetic_atom": -0.8}, {"order": "spins opposed in none of the Cu1–Cu1 pairs at 2.91 Å, none of the Cu2–Cu2 pairs at 3.10 Å, all of the Cu1–Cu2 pairs at 3.33 Å and all at 3.91 Å", "energy_meV_per_magnetic_atom": 0}]}, "structure": {"cell": {"a": 8.163, "b": 8.74, "c": 5.723}, "sites": [["Cu", "4e", 0, 0, 0.2465], ["Cu", "4g", 0.3507, 0.1106, 0], ["As", "4g", 0.2653, 0.7493, 0], ["O", "4g", 0.1277, 0.068, 0], ["O", "4g", 0.3652, 0.575, 0], ["O", "4g", 0.4086, 0.891, 0], ["O", "8h", 0.152, 0.7629, 0.2438]], "relaxed_in": "r²SCAN", "starting_structure": "a calculated one from the Materials Project"}, "ground_state": {"method": "r²SCAN", "program": "dft", "energy_above_hull_meV_per_atom": 43}, "notes_on_the_results": {"notes": ["By their coarse meshes of k-points, the list's energies can be several meV off.", "Another structure of this formula, one from the Materials Project in space group P2_1/c, lies 5 meV per atom below the crystal.", "Spins are parallel out to 3.11 Å, and opposed in all of the Cu1–Cu2 pairs at 3.33 Å and in none at 3.90 Å. The spins form alternating (010) layers, 1.0 to 2.4 Å apart.", "This is the lowest state found from 44 collinear starts. The list's distances and energies, per Cu, are from rougher runs with fewer k-points, on the structure relaxed from parallel spins. With the two compared states relaxed and with the full k-points, this state lies 8.7 meV per Cu below the state that parallel spins led to. Some spins of a parallel start turned over by themselves, so there is no relaxed parallel state to compare with. The list leaves out further states, from +3.1 up."]}}